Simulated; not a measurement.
{"material": "perovskite BaTiO₃ with 1 K for Ba and 1 Ta for Ti in 8 formula units, with its cations in a quasi-random order, stress-free", "wanted": "its permittivity, soft modes and gap, as a capacitor's dielectric", "series": ["perovskite ATiO₃ with 1 K for A and 1 Ta for Ti in 8 formula units, with its cations in a quasi-random order, stress-free: A changes", "perovskite BaTiO₃ with n times 1 K for Ba and 1 Ta for Ti, with its cations in a quasi-random order, stress-free: the share changes", "perovskite BaTiO₃ with 1 M for Ba and 1 Ta for Ti in 8 formula units, with its cations in a quasi-random order, stress-free: M changes", "perovskite BaTiO₃ with 1 K for Ba and 1 M for Ti in 8 formula units, with its cations in a quasi-random order, stress-free: M changes", "perovskite BaTiO₃ with 1 K for Ba in 8 formula units, made neutral, with its cations in a quasi-random order, stress-free: what makes it neutral changes"], "method": "Plane-wave PAW DFT in VASP 6.6.1 (a patched build, r10), at 0 K and without spin, in a neutral periodic cell, Ba₇KTi₇TaO₂₄. It has a cutoff of 600 eV, mostly the GW potentials, a correction for Pulay stress, and 8 k-points, moved a quarter of a step off Γ. Its cations' order is the one in that cell whose pair correlations are nearest to a random alloy's. The learned potential PET-MAD searched for distortions from 34 shaken starts, and PBEsol relaxed its lowest 3 minima and went on from the lowest. Each functional relaxed the atoms and the lattice itself, and went on downhill wherever a vibration at Γ was unstable, alone or with a strain, whose stiffness was taken from the learned potential. So only distortions with this cell's period were tried. Force constants are by central differences: along all 117 directions in PBEsol, and along the soft and polar ones (10 in r²SCAN+rVV10 and 14 in the LDA) in the others, with PBEsol's between the rest. Optical permittivities and Born charges are by perturbation theory, which VASP doesn't have for meta-GGAs. So each permittivity that is labelled r²SCAN+rVV10 has that functional's structure and forces, but PBEsol's optical part and Born charges on that structure. For fields of 1 MV/cm, the atoms are relaxed at fixed strain under the field's forces on their zero-field Born charges, with the symmetry that the field leaves. Gaps are on a finer mesh through Γ. A hybrid's is for the r²SCAN+rVV10 structure, as PBEsol's gap there plus the hybrid's change from it on a coarse mesh. The dielectric-dependent hybrid is PBE0 with its share of exact exchange set to 1 over PBEsol's mean optical permittivity there.", "definitions": "Permittivities are relative and at fixed strain, for one domain with classical ions at 0 K, and have no part from moving walls, hopping defects or carriers. a, b and c are the conventional axes of the ideal perovskite structure, as this cell deforms them. Where it shears them, values along a, b and c are along the three perpendicular directions that lie nearest to them. A mean is a third of the trace. A numerical range is for every force constant being 0.1 eV/Å² stiffer or softer, and a permittivity is given as over a value where a direction that carries a dipole is too flat to resolve. The permittivity between two fields is the change in electric displacement over the change in field, each applied to the relaxed cell. An axis's soft mode is the lowest transverse vibration that gives at least a tenth of the ions' permittivity along it, or else the one that gives most. Where several give about a tenth, a slight change in the forces can change which that is. A negative frequency is an imaginary one. A polar distortion is one that allows a polarisation which the ions on their ideal sites wouldn't, and may be only a dopant's off-centring. Shifts are from the nearest ideal sites, less the anions' mean shift. Their polarisation has no part from the electrons, and includes that of the atoms that move around a dopant or vacancy, which isn't ferroelectricity. Space groups hold within 0.012 Å, and coordinations are Hoppe's effective ones. A cell's framework is the bonds of the cations on Ti's sites, up to 1.3 times each one's mean length. The cell counts as its phase while it keeps most of the ideal framework's bonds, gains few others, and keeps roughly its shape, so it may be tilted, distorted, or rebuilt around a dopant.", "known_errors": ["Against measurements, where the first method is judged by marks that were set beforehand. In these checks alone, a cell with any polar distortion counts as having a 1/ε of 0, since none of the measured crystals is ferroelectric.", "1/ε of titanates and KTaO₃ at room temperature, in r²SCAN+rVV10, PBEsol and the LDA: 5 values are off by a mean 46%, 61% and 32%, or with signs −43%, −61% and −12% (mark 20%). That misses. Scored again afterwards, with each polar cell's own permittivity: 5 values are off by a mean 36%, 42% and 32%, or with signs −33%, −41% and −12%.", "1/ε of rutile, titanates and BaZrO₃ under 50 K, in r²SCAN+rVV10, PBEsol and the LDA: 6 values are off by a mean 32%, 49% and 31%, or with signs −27%, −49% and −2.7% (mark 20%). That misses.", "1/ε between undoped oxides or their axes, in r²SCAN+rVV10, PBEsol and the LDA: 20 changes are off by 23%, 24% and 26% of their mean size (mark 50%); the sign is right in 20, 20 and 20 of 20 (mark 80%). That passes. Scored again afterwards, with each polar cell's own permittivity: 20 changes are off by 24%, 26% and 26% of their mean size; the sign is right in 20, 19 and 20 of 20.", "1/ε with doping or alloying, in rutile, perovskites and MgO, where Al in rutile has only a sign, in r²SCAN+rVV10, PBEsol and the LDA: 7 changes are off by 132%, 122% and 136% of their mean size (mark 50%); the sign is right in 8, 5 and 7 of 10 (mark 80%). That misses. Scored again afterwards, with each polar cell's own permittivity: 7 changes are off by 62%, 72% and 63% of their mean size; the sign is right in 8, 6 and 7 of 10.", "Whether a crystal, alloy or strained film is ferroelectric when cold, in r²SCAN+rVV10, PBEsol and the LDA: it's right in 17, 15 and 17 of 19 (mark 80%). That passes.", "SrTiO₃'s permittivity between ±1 MV/cm at room temperature, from a fit that is probably extrapolated, and which of two directions in rutile a field lowers more, in r²SCAN+rVV10, PBEsol and the LDA: 1 value is off by 39%, 54% and 17%, or with signs 39%, 54% and 17% (mark 30%); the sign is right in 1, 1 and 1 of 1 (mark 100%). That misses.", "Undoped oxides' soft modes at room temperature, in r²SCAN+rVV10, PBEsol and the LDA: 11 values are off by a mean 17%, 27% and 15%, or with signs −14%, −27% and −9% (mark 15%). That misses.", "Undoped oxides' lattice constants at room temperature, in r²SCAN+rVV10, PBEsol and the LDA: 12 values are off by a mean 0.2%, 0.3% and 1.2%, or with signs −0.2%, −0.3% and −1.2% (mark 0.5%). That passes.", "Undoped oxides' optical permittivity, which for the first method is PBEsol's on its structure, in r²SCAN+rVV10, PBEsol and the LDA: 7 values are off by a mean 15%, 16% and 15%, or with signs 15%, 16% and 15% (mark 10%). That misses.", "Undoped oxides' gaps, mostly optical ones, in HSE06, the dielectric-dependent hybrid, r²SCAN+rVV10, PBEsol and the LDA: 18 values are off by a mean 8%, 6%, 29%, 42% and 40%, or with signs −2.6%, 3.0%, −29%, −42% and −40% (mark 10%); 11 changes are off by 38%, 20%, 38%, 48% and 43% of their mean size (mark 50%); the sign is right in 10, 11, 10, 9 and 10 of 11 (mark 80%). That passes.", "A ferroelectric cell's permittivity is that of one frozen domain. So a dopant or strain that makes it more polar can lower it here, and yet raise it at room temperature, by bringing the Curie point nearer. No such permittivity has a check against measurements.", "A finer k-mesh moved a soft mode's force constant by up to 0.1 eV/Å² in rutile, anatase and SrTiO₃, which is about 3% of a permittivity of 100, and 30% of one of 1,000. Equivalent axes can differ by as much. Four cases were repeated whole on finer meshes, which moved their gaps by under 1%.", "In the first 63 repeats in Quantum ESPRESSO, with other potentials, PBEsol's 1/ε differed by a median 3%. Soft crystals differed more: KTaO₃'s permittivity was about 330 here and 2,500 there, and BaO's 109 and 75.", "A doped cell is one arrangement, and not an average over them. So the arrangement, and the cell's shape, can decide the sign of a change, and of a trend with the share.", "The learned potential slightly favours polar forms. Of the first 135 cells that were searched again from another seed, two ended lower, by 1 and 4 meV per formula unit. "], "doubts": ["Some of these results are doubtful; see the notes after them."], "static_permittivity_along_a_b_c": {"r²SCAN+rVV10": [53.4, 48.3, 53.4], "PBEsol": [56.4, 52.6, 56.4], "LDA": [71.4, 65.3, 71.4]}, "mean_static_permittivity": {"r²SCAN+rVV10": 51.7, "PBEsol": 55.1, "LDA": 69.4}, "principal_static_permittivities": {"r²SCAN+rVV10": [36.4, 57.7, 60.9], "PBEsol": [39.3, 61.8, 64.4], "LDA": [48.2, 77.9, 82.1]}, "optical_permittivity_along_a_b_c": {"PBEsol on the r²SCAN+rVV10 structure": [5.8, 5.79, 5.8], "PBEsol": [5.84, 5.84, 5.84], "LDA": [6.06, 6.05, 6.06]}, "along c (the most polarisable axis in PBEsol)": {"static_permittivity's_numerical_range": {"r²SCAN+rVV10": [52.3, 54.6], "PBEsol": [55.2, 57.7], "LDA": [69.6, 73.4]}, "permittivity_between_fields_of_±1_MV_per_cm": {"r²SCAN+rVV10": 56.1, "PBEsol": 62.0, "LDA": 235}, "polarisation_gained_in_each_field_uC_per_cm2": {"r²SCAN+rVV10": [4.08, 5.68], "PBEsol": [4.3, 6.5], "LDA": [5.09, 36.29]}, "energy_stored_in_each_field_J_per_cm3": {"r²SCAN+rVV10": [1.94, 3.05], "PBEsol": [2.05, 3.63], "LDA": [2.4, 2.27]}}, "soft_mode_along_a_b_c_per_cm": {"r²SCAN+rVV10": [174, 180, 174], "PBEsol": [164, 169, 164], "LDA": [160, 151, 160]}, "its_share_of_the_ions'_permittivity": {"r²SCAN+rVV10": [0.19, 0.16, 0.19], "PBEsol": [0.19, 0.11, 0.19], "LDA": [0.26, 0.12, 0.26]}, "the_cell's_lowest_and_highest_optical_vibration_per_cm": {"PBEsol": [96, 811]}, "gap_eV": {"r²SCAN+rVV10": 2.63, "PBEsol": 2.22, "LDA": 2.08, "HSE06": 3.73, "dielectric-dependent hybrid": 3.78}, "dielectric-dependent_hybrid's_share_of_exact_exchange": 0.172, "space_group": {"r²SCAN+rVV10": "Cm, with a polar distortion", "PBEsol": "Cm, with a polar distortion", "LDA": "Cm, with a polar distortion"}, "a_b_c_A": {"r²SCAN+rVV10": [4.005, 4.009, 4.005], "PBEsol": [3.993, 3.996, 3.993], "LDA": [3.953, 3.954, 3.953]}, "angles_deg": {"r²SCAN+rVV10": [90.2, 90.1, 89.8], "PBEsol": [90.1, 90.1, 89.9], "LDA": [90.1, 90.0, 89.9]}, "volume_per_formula_unit_A3": {"r²SCAN+rVV10": 64.3, "PBEsol": 63.71, "LDA": 61.78}, "mean_polar_shift_of_Ti_along_a_b_c_A": {"r²SCAN+rVV10": [-0.097, -0.109, 0.097], "PBEsol": [-0.095, -0.105, 0.095], "LDA": [-0.075, -0.084, 0.075]}, "polarisation_of_the_ions'_shifts_by_formal_charges_uC_per_cm2": {"r²SCAN+rVV10": 20.5, "PBEsol": 20.3, "LDA": 16.5}, "mean_angle_at_the_anions_that_join_octahedra_deg": {"r²SCAN+rVV10": 172.9, "PBEsol": 172.9, "LDA": 174.2}, "what_explains_them_in_r²SCAN+rVV10": {"by_element": {"Ba": {"mean_bond_A": 2.827, "shortest_bond_A": 2.739, "coordination": 11.9, "largest_shift_A": 0.13, "mean_PBEsol_born_charge_along_a_b_c_e": [2.78, 2.79, 2.78]}, "K": {"mean_bond_A": 2.845, "shortest_bond_A": 2.758, "coordination": 11.9, "largest_shift_A": 0.11, "mean_PBEsol_born_charge_along_a_b_c_e": [1.22, 1.2, 1.22]}, "Ti": {"mean_bond_A": 1.95, "shortest_bond_A": 1.834, "coordination": 5.1, "largest_shift_A": 0.2, "mean_PBEsol_born_charge_along_a_b_c_e": [6.2, 6.17, 6.2]}, "Ta": {"mean_bond_A": 1.994, "shortest_bond_A": 1.961, "coordination": 6.0, "largest_shift_A": 0.08, "mean_PBEsol_born_charge_along_a_b_c_e": [7.86, 7.82, 7.86]}, "O": {"largest_shift_A": 0.05, "mean_PBEsol_born_charge_along_a_b_c_e": [-3.0, -2.99, -3.0]}}, "framework's_bonds": {"ideal": 48, "lost": 0, "new": 0}, "valence_edge": {"over_the_mean_potential_at_the_oxygen_cores_eV": 122.13, "elements'_shares": {"O": 0.99}}, "conduction_edge": {"over_the_mean_potential_at_the_oxygen_cores_eV": 124.76, "elements'_shares": {"Ti": 0.77, "Ta": 0.14, "O": 0.08}}}, "changes": {"from": "perovskite BaTiO₃, stress-free", "1000 over the mean static permittivity": {"r²SCAN+rVV10": -1.2, "PBEsol": 0.2, "LDA": 3.2, "methods_agree_on_the_sign": "no"}, "the permittivity between fields of ±1 MV/cm along the most polarisable axis": {"r²SCAN+rVV10": 2.7, "PBEsol": -4.4, "LDA": -24.0, "methods_agree_on_the_sign": "no"}, "the gap, in eV": {"r²SCAN+rVV10": -0.12, "PBEsol": -0.1, "LDA": -0.05, "HSE06": -0.14, "dielectric-dependent hybrid": -0.1, "methods_agree_on_the_sign": "yes"}}, "r²SCAN+rVV10_structure": {"cell_A": [[8.01, 0.011, -0.006], [0.011, 8.018, -0.011], [-0.006, -0.011, 8.01]], "fractional_positions": {"Ba": "0.9940 0.0000 0.9992; 0.9947 0.4946 0.9994; 0.9946 0.4940 0.5054; 0.5002 0.0007 0.9998; 0.5008 0.0000 0.5060; 0.5005 0.4936 0.9995; 0.5006 0.4946 0.5053", "K": "0.9948 0.9993 0.5052", "Ti": "0.2377 0.2447 0.2623; 0.2393 0.2365 0.7581; 0.2368 0.7419 0.7506; 0.7419 0.2365 0.2607; 0.7443 0.2377 0.7557; 0.7494 0.7419 0.2632; 0.7404 0.7426 0.7596", "Ta": "0.2468 0.7499 0.2532", "O": "0.2525 0.2519 0.9927; 0.0075 0.2536 0.2460; 0.2531 0.0018 0.2469; 0.2540 0.2536 0.4925; 0.0063 0.2540 0.7487; 0.2543 0.0057 0.7502; 0.2518 0.7528 0.9998; 0.0021 0.7513 0.2467; 0.2517 0.5034 0.2483; 0.2533 0.7513 0.4979; 0.0079 0.7514 0.7499; 0.2527 0.5097 0.7478; 0.7535 0.2523 0.9925; 0.5073 0.2519 0.2475; 0.7498 0.0057 0.2457; 0.7513 0.2540 0.4937; 0.5075 0.2523 0.7465; 0.7515 0.0064 0.7485; 0.7521 0.7535 0.9927; 0.5002 0.7528 0.2482; 0.7522 0.5097 0.2473; 0.7501 0.7514 0.4921; 0.5073 0.7535 0.7479; 0.7532 0.5080 0.7468"}}, "notes_on_the_results": {"doubts": ["In the LDA a field of 1 MV/cm seems to switch the cell to another polarisation or form, which may even lie slightly lower, so the permittivity between the fields includes that jump, and may not be reversible.", "In r²SCAN+rVV10, PBEsol and the LDA the cell is polar, so its permittivity may be a frozen ferroelectric's, and far from that at room temperature."]}, "run_times": ["a search with the learned potential PET-MAD, 3 runs (20 to 40 atoms): 81 to 251 s each on 16 vCPUs (AMD EPYC).", "PBEsol relaxation in VASP, 4 runs (40 atoms): 385 to 814 s each on 32 vCPUs (AMD EPYC, Intel Xeon).", "PBEsol forces on displaced atoms in VASP, 8 runs (40 atoms): 1,200 to 2,342 s each on 32 vCPUs (AMD EPYC, Intel Xeon).", "r²SCAN+rVV10 relaxation in VASP, 2 runs (40 atoms): 861 to 2,130 s each on 32 vCPUs (AMD EPYC, Intel Xeon).", "PBEsol permittivity and Born charges by perturbation theory in VASP, 2 runs (40 atoms): 2,856 to 3,576 s each on 32 vCPUs (Intel Xeon).", "r²SCAN+rVV10 forces on displaced atoms in VASP, 5 runs (40 atoms): 926 to 1,628 s each on 32 vCPUs (AMD EPYC, Intel Xeon).", "r²SCAN+rVV10 relaxation under constant forces in VASP, 2 runs (40 atoms): 2,116 to 3,078 s each on 32 vCPUs (AMD EPYC, Intel Xeon).", "r²SCAN+rVV10 levels on a fine mesh in VASP (40 atoms): 1,053 s on 32 vCPUs (Intel Xeon).", "PBEsol relaxation under constant forces in VASP, 2 runs (40 atoms): 312 to 554 s each on 32 vCPUs (Intel Xeon).", "PBEsol levels on a fine mesh in VASP, 2 runs (40 atoms): 778 to 862 s each on 32 vCPUs (AMD EPYC).", "LDA relaxation in VASP (40 atoms): 632 s on 32 vCPUs (Intel Xeon).", "LDA forces on displaced atoms in VASP, 3 runs (40 atoms): 330 to 1,268 s each on 32 vCPUs (Intel Xeon).", "LDA permittivity and Born charges by perturbation theory in VASP (40 atoms): 1,686 s on 32 vCPUs (AMD EPYC).", "LDA relaxation under constant forces in VASP, 4 runs (40 atoms): 580 to 1,257 s each on 32 vCPUs (AMD EPYC).", "LDA levels on a fine mesh in VASP (40 atoms): 822 s on 32 vCPUs (AMD EPYC).", "HSE06 single point in VASP, 3 runs (20 to 40 atoms): 410 to 2,254 s each on 32 vCPUs (AMD EPYC, Intel Xeon).", "dielectric-dependent hybrid single point in VASP (40 atoms): 1,747 s on 32 vCPUs (AMD EPYC).", "PBEsol relaxation in VASP, 6 runs (20 atoms): 166 to 516 s each on 16 vCPUs (AMD EPYC, Intel Xeon).", "PBEsol forces on displaced atoms in VASP, 3 runs (20 atoms): 520 to 845 s each on 16 vCPUs (AMD EPYC).", "r²SCAN+rVV10 relaxation in VASP, 2 runs (20 atoms): 527 to 628 s each on 16 vCPUs (AMD EPYC, Intel Xeon).", "PBEsol permittivity and Born charges by perturbation theory in VASP, 2 runs (20 atoms): 509 to 1,120 s each on 16 vCPUs (AMD EPYC, Intel Xeon).", "r²SCAN+rVV10 forces on displaced atoms in VASP, 4 runs (20 atoms): 503 to 859 s each on 16 vCPUs (AMD EPYC, Intel Xeon).", "LDA relaxation in VASP, 2 runs (20 atoms): 174 to 279 s each on 16 vCPUs (AMD EPYC, Intel Xeon).", "LDA forces on displaced atoms in VASP, 3 runs (20 atoms): 144 to 547 s each on 16 vCPUs (AMD EPYC).", "PBEsol levels on a fine mesh in VASP, 2 runs (20 atoms): 189 to 291 s each on 16 vCPUs (AMD EPYC)."]}